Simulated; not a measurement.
{"formula": "Rb2AuGaH6", "space_group": "Cm", "property": "Bader charges", "method": {"name": "r²SCAN, with Bader's analysis of the density", "program": "our DFT code", "known_error": "In our tests on over 100 crystals, our DFT code's and VASP's mean charges of an element differed by 0.01 e in the median, and by about 0.3 e at most, in perchlorates, where our DFT code's match a calculation with all the electrons."}, "notes": ["Sites are numbered by element in the order of the structure's list, and are given only where an element's atoms differ by 0.05 e or more.", "A Bader charge is not an oxidation state: in a salt it's usually smaller, and in an alloy it also counts how the atoms share the space.", "Our own script averages the atoms' charges, and gives any maximum of the density on a bond between two like atoms of a non-metal or metalloid to those atoms.", "The values leave out spin–orbit coupling.", "The remaining notes are on the crystal's structure and ground state.", "The gap in r²SCAN is typically 20 to 30% too narrow, by our tests.", "With spin–orbit coupling a gap in r²SCAN is usually too narrow, so it needn't be nearer the real one than the gap without."], "values": {"mean_charges_e": {"Rb": 0.85, "Au": -0.22, "Ga": 1.03, "H": -0.42}, "charges_of_unlike_sites_e": {"H1": -0.31, "H2": -0.47, "H3": -0.49, "H4": -0.31, "H5": -0.46}, "mean_basin_volumes_Å3": {"Rb": 29.2, "Au": 36.7, "Ga": 16.7, "H": 11.6}}, "structure": {"cell": {"a": 8.514, "b": 8.515, "c": 6.152, "beta": 125.43}, "sites": [["Rb", "4b", 0, 0.2457, 0], ["Au", "2a", 0.0841, 0, 0.586], ["Ga", "2a", 0.5141, 0, 0.513], ["H", "2a", 0.2198, 0, 0.9133], ["H", "2a", 0.6495, 0, 0.4127], ["H", "2a", 0.6517, 0, 0.8313], ["H", "2a", 0.9466, 0, 0.2598], ["H", "4b", 0.3898, 0.1555, 0.4186]], "relaxed_in": "r²SCAN", "starting_structure": "a calculated one from the Alexandria database"}, "ground_state": {"method": "r²SCAN", "program": "our DFT code", "energy_above_hull_meV_per_atom": 32, "magnetic_order": "none"}, "run_times": {"this_property": ["Our DFT code, r²SCAN single point with Bader charges (10 atoms, 6×6×6 k-mesh): 27 s on 4 vCPUs (Intel Xeon)."]}}